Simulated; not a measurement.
{"formula": "Y5Sn2Ge2", "space_group": "Cmce", "property": "plasma frequency and Fermi velocity", "method": {"name": "r²SCAN", "program": "The DFT code and BoltzTraP2 26.3.1", "known_error": "In our tests on 28 metals, its plasma frequencies missed the measured ones by 13% in the median and were mostly too high, most of all in the magnets Fe and FeSn, at 1.7 and 2.6 times the measured."}, "notes": ["BoltzTraP2 interpolated the bands from 207 irreducible k-points. The sums over the Fermi surface are at 300 K, without spin–orbit coupling. The plasma frequency is Drude's, unscreened. All electrons are taken to have one mean free path λ, which isn't calculated. Correlations that make electrons heavier are left out."], "values": {"plasma_frequency_eV": 2.43, "rms_fermi_velocity_1e5_m_per_s": 4.03, "resistivity_times_mean_free_path_1e-16_ohm_m2": 34.6, "lowest_plasma_frequency_eV": 1.77, "highest_plasma_frequency_eV": 2.97, "resistivity_times_mean_free_path_along_best_axis_1e-16_ohm_m2": 24.4, "resistivity_times_mean_free_path_along_worst_axis_1e-16_ohm_m2": 61.4}, "structure": {"cell": {"a": 15.24, "b": 7.955, "c": 7.914}, "sites": [["Y", "4a", 0, 0, 0], ["Y", "16g", 0.1291, 0.1671, 0.3342], ["Sn", "8d", 0.208, 0, 0], ["Ge", "8f", 0, 0.138, 0.638]], "relaxed_in": "r²SCAN", "starting_structure": "a calculated one from the Alexandria database"}, "ground_state": {"method": "r²SCAN", "program": "dft", "energy_above_hull_meV_per_atom": 18, "magnetic_order": "none"}, "notes_on_the_results": {"notes": ["The plasma frequency is 2.97 eV along c, 2.40 along b and 1.77 along a, with a root mean square of 2.43. On their own k-mesh, these sums have 0.37 states per eV and atom at the Fermi level.", "The resistivity times λ is 24.4 × 10⁻¹⁶ Ω m² along c, 33.9 along b and 61.4 along a, with a harmonic mean of 34.6."]}, "run_times": {"this_property": ["r²SCAN single point with band energies, 5 runs (18 atoms, 90 k-points): from 17 s (bands at 36 k-points) to 63 s (bands at 320 k-points) on 16 vCPUs (AMD EPYC), summing to 3.3 min.", "BoltzTraP2, band interpolation and Boltzmann transport, 3 runs (18 atoms, 8 bands): from 3 s (36 irreducible k-points) to 3 s (207 irreducible k-points) on 4 vCPUs (Intel Xeon), summing to 9 s.", "Together these used 53 vCPU-minutes."]}}